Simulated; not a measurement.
{"formula": "Na3VO4·3H2O", "space_group": "R3", "property": "Bader charges", "method": {"name": "r²SCAN, with Bader's analysis of the density", "program": "our DFT code", "known_error": "In our tests on over 100 crystals, our DFT code's and VASP's mean charges of an element differed by 0.01 e in the median, and by about 0.3 e at most, in perchlorates, where our DFT code's match a calculation with all the electrons."}, "notes": ["Sites are numbered by element in the order of the structure's list, and are given only where an element's atoms differ by 0.05 e or more.", "A Bader charge is not an oxidation state: in a salt it's usually smaller, and in an alloy it also counts how the atoms share the space.", "Our own script averages the atoms' charges, and gives any maximum of the density on a bond between two like atoms of a non-metal or metalloid to those atoms.", "The remaining notes are on the crystal's structure and ground state.", "In a chromate or an alkali metal's vanadate, the gap in r²SCAN can be too wide, as four were by 15 to 23% in our tests."], "structure": {"cell": {"a": 8.438, "c": 7.711}, "sites": [["Na", "9b", 0.0188, 0.2317, 0], ["V", "3a", 0, 0, 0.5888], ["O", "3a", 0, 0, 0.8089], ["O", "9b", 0.0831, 0.2171, 0.5048], ["O", "9b", 0.1243, 0.6891, 0.8624], ["H", "9b", 0.0145, 0.6748, 0.1863], ["H", "9b", 0.0371, 0.8336, 0.3049]], "relaxed_in": "r²SCAN", "starting_structure": "a calculated one from the Materials Project"}, "values": {"mean_charges_e": {"Na": 0.89, "V": 2.24, "O": -1.23, "H": 0.62}, "charges_of_unlike_sites_e": {"O1": -1.16, "O2": -1.18, "O3": -1.3}, "mean_basin_volumes_Å3": {"Na": 8.3, "V": 7.5, "O": 16.6, "H": 1.6}}, "ground_state": {"method": "r²SCAN", "program": "our DFT code", "energy_above_hull_meV_per_atom": 0, "magnetic_order": "none"}, "run_times": {"this_property": ["Our DFT code, r²SCAN single point with Bader charges (17 atoms, 275 k-points): 22 s on 4 vCPUs (AMD EPYC)."]}}